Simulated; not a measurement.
{"formula": "SrSnSe3", "space_group": "P2_1/c", "property": "orbital make-up of the electronic states", "method": {"name": "r²SCAN+rVV10, with Löwdin's projections of the states", "program": "our DFT code", "known_error": "In our tests on 61 crystals, our DFT code and VASP agreed within 0.05 eV on a centre and 1 point on a share nine times in ten, but another choice of orbitals often changes a share by 10 to 60% of itself, and typically moves a centre by 0.1 eV, or by 0.3 for an early metal's d and 0.7 for a metal's p."}, "notes": ["Our DFT code projects the states on free atoms' orbitals, made orthogonal by Löwdin's method, and our own script averages over energy, so counts and shares are approximate.", "A shell's centre is the mean energy of the middle 80% of its filled states, over all its element's atoms, and its marks are the means around their 10% and 90% points. Its count includes its share of the bonds, so a formally empty shell has one too.", "Energies are from the valence-band top, and states are counted down to −17 eV. A shell may have gaps between its marks, so its centre is a mean and needn't be a level. Weight in a distant band can pull a mark far out, and the centre too.", "The shares of the highest filled and the lowest empty state are means over any states that are degenerate with them. Those within 0.3 eV can differ, since a flatter band nearby can outweigh that state.", "The rest of the states lies in shells that aren't named, such as most elements' outer s, or in no orbital, as between the atoms. Most metals' empty p shells aren't projected on, so their neighbours' counts and shares take in part of that weight.", "The empty d shell of Sr is projected on for the shares, and not for the counts.", "The d shell of Sr is wide enough to take in part of the neighbours' states, so its weight in the filled states can be too high.", "These states are calculated without spin–orbit coupling, which would split Se 4p and Sn 5p.", "The remaining notes are on the crystal's structure and ground state.", "The gap in r²SCAN+rVV10 is typically 20 to 30% too narrow, by our tests."], "caution": "The crystal's structure or ground state is in some doubt; see the notes after the results.", "structure": {"cell": {"a": 7.846, "b": 6.691, "c": 10.835, "beta": 97.03}, "sites": [["Sr", "4e", 0.1516, 0.2312, 0.1593], ["Sn", "4e", 0.3996, 0.7379, 0.036], ["Se", "4e", 0.0961, 0.7241, 0.1032], ["Se", "4e", 0.3018, 0.0896, 0.9205], ["Se", "4e", 0.4521, 0.5691, 0.8294]], "relaxed_in": "r²SCAN+rVV10", "starting_structure": "a calculated one from the Alexandria database"}, "values": {"filled_shells": {"Sn 5s": {"electrons_per_atom": 1.3, "centre_eV": -7.65, "lower_mark_eV": -13.2, "upper_mark_eV": -4.8}, "Sn 5p": {"electrons_per_atom": 2.1, "centre_eV": null, "lower_mark_eV": null, "upper_mark_eV": -1.6}, "Se 4p": {"electrons_per_atom": 4.8, "centre_eV": -1.87, "lower_mark_eV": -4.5, "upper_mark_eV": -0.4}}, "shares_within_0.3_eV_of_the_valence_band_top_percent": {"Se 4p": 91, "Sr 4d": 4, "Sn 5p": 2, "Sn 5s": 1, "the rest": 2}, "shares_within_0.3_eV_of_the_conduction_band_bottom_percent": {"Se 4p": 48, "Sn 5s": 30, "Sr 4d": 6, "Sn 5p": 3, "the rest": 13}, "shares_of_the_highest_filled_state_percent": {"Se 4p": 93, "Sr 4d": 3, "Sn 5p": 1, "Sn 5s": 1, "the rest": 2}, "shares_of_the_lowest_empty_state_percent": {"Se 4p": 41, "Sn 5s": 27, "Sn 5p": 2, "Sr 4d": 2, "the rest": 27}}, "ground_state": {"method": "r²SCAN+rVV10", "program": "our DFT code", "energy_above_hull_meV_per_atom": 85, "magnetic_order": "none"}, "notes_on_the_results": {"notes": ["Part of Sn 5p lies far down, among the s bands, which pull its lower mark down to −12.5 eV, and can pull its centre too, which comes out at −5.20 eV, so neither is given as a value.", "The remaining notes are on the crystal's structure and ground state.", "The crystal's relaxation moved far from the starting structure.", "Another structure of this formula, one built by analogy with a form of SrSnS₃, in space group Pnma, lies 83 meV per atom below the crystal."]}, "run_times": {"this_property": ["Our DFT code, r²SCAN+rVV10 single point with density of states, 2 runs (20 atoms, 48 k-points, 378-point k-mesh for the density of states): 74 s to 2.5 min each on 16 vCPUs.", "Of these, the runs added for the analysis of the shells (methods run: r²SCAN+rVV10) used 39 vCPU-minutes.", "Of these, the runs added for the analysis of the band edges (methods run: r²SCAN+rVV10) used 20 vCPU-minutes.", "A calculation may also rest on runs that weren't added for it."]}}